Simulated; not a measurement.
{"formula": "CrRh2", "space_group": "Cmcm", "property": "plasma frequency and Fermi velocity", "method": {"name": "r²SCAN", "program": "The DFT code and BoltzTraP2 26.3.1", "known_error": "In our tests on 28 metals, its plasma frequencies missed the measured ones by 13% in the median and were mostly too high, most of all in the magnets Fe and FeSn, at 1.7 and 2.6 times the measured."}, "notes": ["BoltzTraP2 interpolated the bands from 15000 irreducible k-points. The sums over the Fermi surface are at 300 K, without spin–orbit coupling. The plasma frequency is Drude's, unscreened. All electrons are taken to have one mean free path λ, which isn't calculated. Correlations that make electrons heavier are left out.", "These are the figures of the magnetic order that is given, and can change much with that order.", "The remaining notes are on the crystal's structure and ground state.", "r²SCAN puts the magnetic metals Cr, Fe and Co too low in energy beside many of their compounds, so one that has been made can seem unstable, most of all where that element is among its competing phases.", "r²SCAN can give a metal moments that are too large, or that the real one lacks, and can choose the wrong order.", "r²SCAN's large moments on Cr made several metals' volumes over 5% too large in our tests."], "values": {"plasma_frequency_eV": 3.62, "rms_fermi_velocity_1e5_m_per_s": 2.81, "resistivity_times_mean_free_path_1e-16_ohm_m2": 12.1, "lowest_plasma_frequency_eV": 2.48, "highest_plasma_frequency_eV": 4.66, "resistivity_times_mean_free_path_along_best_axis_1e-16_ohm_m2": 8.2, "resistivity_times_mean_free_path_along_worst_axis_1e-16_ohm_m2": 20.7}, "structure": {"cell": {"a": 2.706, "b": 13.884, "c": 4.316}, "sites": [["Cr", "4c", 0, 0.1102, 0.25], ["Rh", "4c", 0, 0.4447, 0.25], ["Rh", "4c", 0, 0.7743, 0.25]], "relaxed_in": "r²SCAN", "starting_structure": "a calculated one from the Alexandria database"}, "ground_state": {"method": "r²SCAN", "program": "dft", "energy_above_hull_meV_per_atom": 47, "magnetic_order": "antiferromagnetic"}, "notes_on_the_results": {"notes": ["The plasma frequency is 4.66 eV along a, 3.38 along c and 2.48 along b, with a root mean square of 3.62. On their own k-mesh, these sums have 0.86 states per eV and atom at the Fermi level.", "The resistivity times λ is 8.20 × 10⁻¹⁶ Ω m² along a, 12.9 along c and 20.7 along b, with a harmonic mean of 12.1."]}, "run_times": {"this_property": ["r²SCAN single point with band energies, 66 runs (12 atoms, 540 k-points, spin-polarised): from 18 s (bands at 140 k-points) to 1.7 min (bands at 320 k-points) on 16 vCPUs, summing to 58 min.", "BoltzTraP2, band interpolation and Boltzmann transport, 4 runs (12 atoms, 22 bands): from 5 s (140 irreducible k-points) to 48 s (2,636 irreducible k-points) on 4 vCPUs (AMD EPYC), summing to 69 s.", "BoltzTraP2, band interpolation and Boltzmann transport, 2 runs (12 atoms, 22 bands): 2.3 min (7,084 irreducible k-points) and 12 min (15,000 irreducible k-points) on 32 vCPUs (Intel Xeon).", "Together these used 23 vCPU-hours."]}}